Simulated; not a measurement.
{"formula": "Sc5Zr3", "space_group": "Cmmm", "property": "plasma frequency and Fermi velocity", "method": {"name": "r²SCAN", "program": "The DFT code and BoltzTraP2 26.3.1", "known_error": "In our tests on 28 metals, its plasma frequencies missed the measured ones by 13% in the median and were mostly too high, most of all in the magnets Fe and FeSn, at 1.7 and 2.6 times the measured."}, "notes": ["BoltzTraP2 interpolated the bands from 1171 irreducible k-points. The sums over the Fermi surface are at 300 K, without spin–orbit coupling. The plasma frequency is Drude's, unscreened. All electrons are taken to have one mean free path λ, which isn't calculated. Correlations that make electrons heavier are left out."], "values": {"plasma_frequency_eV": 2.39, "rms_fermi_velocity_1e5_m_per_s": 2.03, "resistivity_times_mean_free_path_1e-16_ohm_m2": 18.9, "lowest_plasma_frequency_eV": 1.97, "highest_plasma_frequency_eV": 2.71, "resistivity_times_mean_free_path_along_best_axis_1e-16_ohm_m2": 14.8, "resistivity_times_mean_free_path_along_worst_axis_1e-16_ohm_m2": 28.7}, "structure": {"cell": {"a": 9.143, "b": 9.206, "c": 4.558}, "sites": [["Sc", "2a", 0, 0, 0], ["Sc", "4e", 0.25, 0.25, 0], ["Sc", "4j", 0, 0.2533, 0.5], ["Zr", "2b", 0.5, 0, 0], ["Zr", "4h", 0.2602, 0, 0.5]], "relaxed_in": "r²SCAN", "starting_structure": "a calculated one from the Alexandria database"}, "ground_state": {"method": "r²SCAN", "program": "dft", "energy_above_hull_meV_per_atom": 74, "magnetic_order": "none"}, "notes_on_the_results": {"notes": ["The plasma frequency is 2.71 eV along a, 2.43 along b and 1.97 along c, with a root mean square of 2.39. On their own k-mesh, these sums have 1.27 states per eV and atom at the Fermi level.", "The resistivity times λ is 14.8 × 10⁻¹⁶ Ω m² along a, 17.9 along b and 28.7 along c, with a harmonic mean of 18.9.", "The remaining notes are on the crystal's structure and ground state.", "Another structure of this formula, one from Alexandria in space group Pmm2, lies 57 meV per atom below the crystal."]}, "run_times": {"this_property": ["r²SCAN single point with band energies (8 atoms, 216 k-points, bands at 72 k-points): 20 s on 4 vCPUs (Intel Xeon).", "r²SCAN single point with band energies, 6 runs (8 atoms, 216 k-points): from 6 s (bands at 320 k-points) to 35 s (bands at 1,171 k-points) on 16 vCPUs, summing to 79 s.", "BoltzTraP2, band interpolation and Boltzmann transport, 4 runs (8 atoms, 12 bands): from 3 s (72 irreducible k-points) to 14 s (1,171 irreducible k-points) on 4 vCPUs (AMD EPYC), summing to 26 s.", "Together these used 24 vCPU-minutes."]}}